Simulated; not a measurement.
{"property": "capture of carriers at a defect's level", "host": "α-quartz SiO₂", "formula": "SiO2", "space_group": "P3_221", "defect": "C on a site of Si next to Hf on a site of Si", "symbol": "C_Si–Hf_Si", "level": "(+1/0)", "method": "Every value is calculated by DFT, and not measured, in our plane-wave PAW DFT code. Each is under its method's name: the screened hybrid HSE06; DD-r²SCAN, which is r²SCAN with a share of 1/ε∞ = 0.417 of unscreened exact exchange; the middle-range hybrid HISS; or plain r²SCAN, whose gap is too narrow. The cell has 144 sites, on r²SCAN's lattice, with one mean-value k-point and smooth cutoffs centred on 510 eV (HSE06 and HISS) and 540 eV (DD-r²SCAN and r²SCAN). Each charge's start came from a search of many sites, shapes and spins in r²SCAN and HSE06, on an earlier build. HSE06 relaxed those starts. To find two states that a downhill path joins, one charge's structure is then given the other charge and relaxed. Each method relaxed both states at those spins, and followed each along the line through the minima, with closed shells kept unpolarised. Lower electronic states were searched for at both minima's structures, and not at the other points. The points take a looser SCF tolerance than the default, which moved a test's energy by under 0.2 meV. Where the carrier leaves its orbital on the defect, the difference of the two curves is extended as a straight line. Levels have Kumagai and Oba's correction (Phys. Rev. B 89, 195205), and count from that method's own band edges. The ions beyond the cell are added, as a second vibration that a point charge displaces, to the relaxation energies, Huang–Rhys factors, light, barriers and cross-sections. Cross-sections follow Alkauskas, Yan and Van de Walle (Phys. Rev. B 90, 075202), on each method's anharmonic curves. All take HSE06's electron–phonon coupling with the bands within 26 meV of the edge, uncorrected for the cell's charge, and a point charge's Sommerfeld factor at HSE06's harmonic mean mass. That analysis is by our own code. There is no spin–orbit coupling, dispersion term, vibrational entropy or narrowing of the gap by vibrations.", "lab_check": {"result": "This kind missed most of the marks that were set before it was compared with measurements. Only its levels passed. The figures are HSE06's, mostly for Si, Ge and GaN, and no gate oxide or silicon nitride was checked.", "levels": "Passed in HSE06 and DD-r²SCAN, and missed in the other two. 55 of 57 were found, and missed by 0.13 eV on average (10% of the gap), and by up to 0.67. DD-r²SCAN's missed by 0.13, HISS's by 0.18 and r²SCAN's by 0.28. Differences within a host missed by 0.14 eV, which is 90% of their mean size, though those over 0.2 eV had the right sign in 93% of pairs. The only three in oxides (Ga₂O₃ and ZnO) were all about 0.4 eV too shallow (34 to 71% of their depth). HSE06's gaps of GaN and AlN are 8% too narrow, and the other hybrids' 5 to 16% too wide. Oxides' gaps may be further off.", "relaxation_energies": "Missed. 20 were too large by 0.17 eV on average (53% of the measured mean), as an offset and not a factor, and the other hybrids' were larger still. In GaN about 0.07 eV of that comes from how the measured ones are defined. Changes within a host were good to 28%, and those over 0.1 eV had the right sign in 96% of pairs. Ten phonon energies were 37% too low, largely as they leave out the ions beyond the cell.", "light": "Missed. All 16 energies were too low, by 0.45 eV on average (17%; DD-r²SCAN's missed by 12% and HISS's by 11%) and by up to 1.3 in ZnO, though changes over 0.2 eV within a host all had the right sign. Ten widths in GaN were within 11% on average, but their order was unreliable.", "cross_sections": "Missed badly. 30 of 44 got a value. The 16 that release under three times their relaxation energy were off by a median factor of 10, and by up to 10⁵. The other 14 were off by a median factor of about 6,000, and by up to 10¹⁰ or more, nearly all too low, as were all 7 at attractive centres.", "barriers": "Missed. The cross-sections' own had a value for only 11, which missed by 0.02 eV on average, or as much as their size. Of the 16 classical barriers on the curves, 8 were under 0.1 eV, and the rest were 0.12 to 2.3 eV. So a high barrier or a small cross-section here doesn't show that the real capture is slow."}, "known_error": "A random sample, of 69 levels of 25 defects, was repeated in HSE06 in a cell about twice as large, at one k-point. In gaps over 2 eV the levels moved by 0.3% of the gap on average, the relaxation energies by 1.5% of their mean and the barriers by 5% of theirs. In narrower gaps those were 1.3%, 7% and 27%, the last mostly in a few cases. Cross-sections typically moved under twofold, but at worst by over 10⁵ (in Ge). By the later, fuller set of those repeats, about one in nine distances between the minima, and one in seven Huang–Rhys factors, moved by 10% or more. Searching 26 crossings in all coordinates changed their barriers by about 20% of their mean, and lowered 5 by over 0.1 eV. In a small cell, VASP's HSE06 repeated 172 sums of the two relaxation energies to 0.3% of their mean in the wider gaps, and to 0.5% in the narrower. In one more it ended in another electronic state, and was 55% higher. A barrier that rests on an extended curve is rough. Searching 61 defects again, with three times the random moves, found a lower state at 7 of their 183 stable charges (4%).", "definitions": "Q is the mass-weighted distance along the straight line from the higher charge's minimum (x = 0) to the lower's (x = 1). A charge's relaxation energy is its energy at the other's structure above its own minimum. Its phonon energy is from the cell's curvature along Q about that minimum, and its Huang–Rhys factor counts the phonons in its relaxation. A barrier on the curves is the least classical energy at which the two states meet, with the carrier at its band's edge. Tunnelling or a crossing off the line can make a real activation energy far lower, and a repulsive centre's field adds to it. Marcus's is (released − λ)²/4λ, for the mean relaxation energy λ, where the two are within twofold. A capture is inverted if it releases more than the final charge's relaxation energy. Light's energies are vertical ones, between the level and that band's edge. They're given where they lie in the gap and both charges keep the carrier on the defect, and don't show that it glows. A width is at half height, for a Gaussian. It takes one vibration along the line for all those in the cell, and so is narrower than they would give wherever soft and stiff ones both take part. A cross-section is for direct capture by many phonons alone, into one final structure, and is the coefficient over √(3kT/m), with the density-of-states mass. It leaves out capture through excited or hydrogen-like states, other vibrations, Auger capture and light, so a real one can be far larger. The carrier is taken to be in its band, though many oxides trap holes by themselves. A host's atom between the sites, with an empty site beside it, has sometimes just swung aside by about 1 Å, with its bonds whole. A small v is a vacancy.", "notes_with_values_in_HSE06_unless_they_name_another_method": ["Some of these results are doubtful; see the notes after them."], "band_gap_eV": {"HSE06": 7.82, "DD-r²SCAN": 10.58, "HISS": 8.97, "r²SCAN": 6.61}, "level_above_valence_band_eV": {"HSE06": 0.3, "DD-r²SCAN": 2.59, "HISS": 0.68, "r²SCAN": -0.17}, "distance_between_the_minima_u½Å": {"HSE06": 1.94, "DD-r²SCAN": 6.61, "HISS": 2.18, "r²SCAN": 1.29}, "longest_move_of_an_atom_Å": {"HSE06": 0.16, "DD-r²SCAN": 0.76, "HISS": 0.19, "r²SCAN": 0.12}, "part_of_each_relaxation_energy_from_ions_beyond_the_cell_eV": 0.33, "states": [{"charge": 1, "net_spin_μB": 1, "structure_in_HSE06": "One C lies 0.32 Å from a 4-fold site of Si, with 4 O at 1.34 to 1.44 Å. One Hf lies 0.30 Å from a 4-fold site of Si, with 4 O at 1.89 to 2.08 Å. Those two atoms are 3.18 Å apart.", "relaxation_is_a_rough_one_from_an_extended_curve_in": "HSE06, HISS and r²SCAN", "relaxation_energy_eV": {"HSE06": 0.91, "DD-r²SCAN": 2.2, "HISS": 1.28, "r²SCAN": 0.42}, "phonon_energy_meV": {"HSE06": 42, "DD-r²SCAN": 27, "HISS": 43, "r²SCAN": 19}, "Huang_Rhys_factor": {"HSE06": 16.0, "DD-r²SCAN": 71.0, "HISS": 25.0, "r²SCAN": 7.5}}, {"charge": 0, "net_spin_μB": 0, "structure_in_HSE06": "One C lies on a 4-fold site of Si, with 4 O at 1.35 to 1.40 Å. One Hf lies 0.30 Å from a 4-fold site of Si, with 4 O at 1.91 to 1.95 Å. Those two atoms are 3.07 Å apart.", "relaxation_energy_eV": {"HSE06": 1.54, "DD-r²SCAN": 3.11, "HISS": 1.78, "r²SCAN": 0.49}, "phonon_energy_meV": {"HSE06": 52, "DD-r²SCAN": 61, "HISS": 51, "r²SCAN": 28}, "Huang_Rhys_factor": {"HSE06": 26.0, "DD-r²SCAN": 48.0, "HISS": 31.0, "r²SCAN": 8.1}}], "electron_capture": {"reaction": "C_Si–Hf_Si(+1) + e⁻ → C_Si–Hf_Si(0)", "centre": "attractive", "energy_released_eV": {"HSE06": 7.52, "DD-r²SCAN": 7.99, "HISS": 8.29, "r²SCAN": 6.78}, "barrier_rests_on_an_extended_curve_in": "r²SCAN", "barrier_on_the_curves_eV": {"HSE06": "over 2.5", "DD-r²SCAN": "not found, as the level stops moving", "HISS": "over 2.5", "r²SCAN": "over 2.5"}, "Marcus's_barrier_eV": {"HSE06": "over 2.5", "DD-r²SCAN": "over 2.5", "HISS": "over 2.5", "r²SCAN": "over 2.5"}, "emitted_light_eV": {"HSE06": 5.99, "DD-r²SCAN": 4.88, "HISS": 6.51, "r²SCAN": 6.3}, "its_width_at_0_K_eV": {"HSE06": 0.8, "DD-r²SCAN": 0.53, "HISS": 0.83, "r²SCAN": 0.51}, "absorbed_light_that_frees_the_carrier_eV": {"DD-r²SCAN": 10.19}, "doubts_on_the_cross_section": "In HSE06 the capture releases over three times its relaxation energy, where one vibration gives far too little, and other routes usually take over. An attractive centre often captures much faster through its hydrogen-like states.", "direct_multiphonon_cross_section_at_300_K_cm²": {"HSE06": "under 1e-24", "HISS": "under 1e-24", "r²SCAN": "under 1e-24"}, "in_HSE06": {"coupling_eV_per_u½Å": 0.0072, "coupling_taken_at": "C_Si–Hf_Si(+1)", "Sommerfeld_factor_at_300_K": 25.0}}, "hole_capture": {"reaction": "C_Si–Hf_Si(0) + h⁺ → C_Si–Hf_Si(+1)", "centre": "neutral", "energy_released_eV": {"HSE06": 0.3, "DD-r²SCAN": 2.59, "HISS": 0.68, "r²SCAN": -0.17}, "barrier_rests_on_an_extended_curve_in": "DD-r²SCAN and HISS", "barrier_on_the_curves_eV": {"DD-r²SCAN": 0.01, "HISS": 0.09}, "Marcus's_barrier_eV": {"HSE06": 0.18, "DD-r²SCAN": 0.0, "HISS": 0.12, "r²SCAN": 0.22}, "emitted_light_eV": {"DD-r²SCAN": 0.39}, "absorbed_light_that_frees_the_carrier_eV": {"HSE06": 1.84, "DD-r²SCAN": 5.7, "HISS": 2.47, "r²SCAN": 0.31}, "direct_multiphonon_cross_section_at_300_K_cm²": {"HSE06": 5.5e-17, "HISS": 3.7e-16, "r²SCAN": 2.4e-19}, "its_range_among_the_hybrids_in_decades": 0.8, "in_HSE06": {"coupling_eV_per_u½Å": 0.016, "coupling_taken_at": "C_Si–Hf_Si(+1)", "Sommerfeld_factor_at_300_K": 1.0, "coefficient_at_300_K_cm³_per_s": 3.1e-10, "cross_section_cm²": {"150 K": 3e-17, "450 K": 9.8e-17}, "its_activation_energy_near_300_K_eV": 0.04}}, "agreement_between_methods": {"the_level_lies": {"in the gap's lower half": "HSE06, DD-r²SCAN and HISS", "outside the gap": "r²SCAN"}, "the_lower_barrier_on_the_curves_is": {"the hole's": "HSE06, HISS and r²SCAN"}, "the_electron's_capture_is": {"inverted": "HSE06, DD-r²SCAN, HISS and r²SCAN"}, "the_hole's_capture_is": {"not inverted": "HSE06, HISS and r²SCAN", "inverted": "DD-r²SCAN"}, "range_of_λ_among_the_hybrids_as_percent_of_its_mean": 79}, "atoms_in_HSE06": {"orbital_that_takes_the_carrier": "By Löwdin's projections at x = 0.5 and one k-point, which can make like atoms differ, it has 37% on O3 (mostly p), 35% on O4 (mostly p) and 6% on O8 (mostly p), and 2% on the half of the atoms that is furthest from the defect.", "bonds_and_near_distances_that_change_most_Å_from_+1_to_0": ["O3–O4 2.04 → 2.24", "O3–Hf1 2.078 → 1.954", "Si2–O4 1.720 → 1.628", "O2–C1 1.347 → 1.401", "O4–C1 1.436 → 1.383", "O1–C1 1.337 → 1.386", "O1–Si1 1.679 → 1.643"], "columns": "atom | place at x = 0, in Å from the defect's middle | move to x = 1, in Å | moments at x = 0 and 1, in μB | Bader charges likewise", "nearest_atoms": ["C1 | -0.43 1.23 0.91 | -0.05 -0.12 -0.02 | 0.01 0.00 | 2.35 2.32", "Hf1 | 0.43 -1.23 -0.91 | 0.01 0.05 -0.01 | 0.01 0.00 | 2.73 2.74", "O1 | -0.87 2.40 0.42 | -0.02 -0.04 0.00 | 0.01 0.00 | -1.41 -1.42", "O2 | 0.86 1.29 1.28 | 0.01 -0.10 -0.05 | 0.01 0.00 | -1.42 -1.42", "O3 | -0.72 0.19 0.07 | 0.06 0.00 -0.15 | 0.41 0.00 | -1.00 -1.28", "O4 | -1.20 0.69 2.00 | 0.02 0.06 0.04 | 0.45 0.00 | -1.04 -1.43", "O5 | 1.65 -1.99 0.33 | 0.00 0.03 0.02 | 0.01 0.00 | -1.46 -1.50", "O6 | -0.54 -2.62 -1.76 | -0.05 0.04 0.01 | 0.01 0.00 | -1.47 -1.50", "O7 | 1.55 -0.54 -2.28 | 0.04 -0.03 -0.05 | 0.00 0.00 | -1.48 -1.50", "Si1 | -1.73 2.93 -0.92 | 0.03 -0.04 0.02 | 0.00 0.00 | 3.34 3.34", "Si2 | -2.82 0.81 2.56 | 0.10 0.02 -0.01 | 0.01 0.00 | 3.34 3.34", "O8 | -2.69 1.92 3.69 | -0.08 0.01 0.04 | 0.05 0.00 | -1.64 -1.67"]}, "curves_in_HSE06": {"columns": "x | Q in u½Å | the cell's energy in eV above its own minimum, of C_Si–Hf_Si(+1) | of C_Si–Hf_Si(0). Brackets mark a point that the curve leaves out, as one charge's electrons are changing their state there or before it, and a dash one that wasn't obtained.", "points": ["-1.68 | -3.27 | 2.609 | 8.311", "-1.25 | -2.43 | 1.409 | 5.937", "-0.84 | -1.62 | 0.611 | 3.985", "-0.43 | -0.84 | 0.158 | 2.447", "0.00 | 0.00 | 0.000 | 1.206", "0.25 | 0.49 | 0.049 | 0.683", "0.50 | 0.97 | 0.180 | 0.306", "0.75 | 1.46 | 0.346 | 0.077", "1.00 | 1.94 | (0.490) | 0.000", "1.34 | 2.60 | (0.719) | 0.143", "1.69 | 3.28 | – | 0.605", "2.05 | 3.97 | – | 1.405", "2.42 | 4.69 | – | 2.606"]}, "host_crystal": {"primitive_cell_Å": ["4.9192 0.0000 0.0000", "-2.4596 4.2602 0.0000", "0.0000 0.0000 5.4160"], "supercell_matrix": [[-2, 1, 0], [-2, -3, 0], [2, 1, 2]], "nearest_image_Å": 13, "means_over_directions_in_r²SCAN": {"optical_permittivity": 2.4, "static_permittivity": 4.5, "mean_longitudinal_optical_phonon_meV": 124}, "masses_of_one_band_and_valley_in_HSE06": {"electron": {"density_of_states": 0.49, "harmonic_mean": 0.49}, "hole": {"density_of_states": 4.2, "harmonic_mean": 3.0}}}, "notes_on_the_results": {"notes_with_values_in_HSE06_unless_they_name_another_method": ["This C_Si–Hf_Si(+1) lies 0.76 eV above the lowest that was found at that charge, and so is metastable. The level between the two charges' lowest states is at 1.06 eV from the valence band's edge.", "In DD-r²SCAN an atom ended over 0.25 Å from its start, so the values are for another structure than HSE06's.", "In DD-r²SCAN the level stops moving along the line before it reaches the conduction band. An excited state, which an extended curve may follow, or other motions could still take it there, so this doesn't show that electrons are captured slowly.", "In DD-r²SCAN the carrier changes its orbital on the defect between the minima. The curves keep to one orbital, so barriers beyond that change are less sure.", "In DD-r²SCAN an atom moves by over 0.6 Å, so one straight vibration describes the change only roughly.", "In r²SCAN the level lies outside the gap, so one of the two charges would give up its carrier to a band.", "A level that involves a strongly relaxed state can depend on the cell. "]}, "run_times": ["HSE06 relaxation and search for lower electronic states in our DFT code, 4 runs (144 atoms): 18 to 34 s each on one H100.", "HSE06 in our DFT code: both charges' relaxations, the points of both curves, and the searches for lower electronic states (144 atoms): 177 s on one H100.", "HSE06 relaxation of the perfect supercell, and band edges in the primitive cell, in our DFT code (144 atoms): 15 s on one H200.", "HSE06 electron–phonon couplings with the band edges in our DFT code (144 atoms): 109 s on one H100.", "DD-r²SCAN in our DFT code: both charges' relaxations, the points of both curves, and the searches for lower electronic states (144 atoms): 324 s on one H100.", "DD-r²SCAN relaxation of the perfect supercell, and band edges in the primitive cell, in our DFT code (144 atoms): 14 s on one H200.", "HISS in our DFT code: both charges' relaxations, the points of both curves, and the searches for lower electronic states (144 atoms): 207 s on one H100.", "HISS relaxation of the perfect supercell, and band edges in the primitive cell, in our DFT code (144 atoms): 24 s on one H200.", "r²SCAN in our DFT code: both charges' relaxations, the points of both curves, and the searches for lower electronic states (144 atoms): 603 s on 32 vCPUs (AMD EPYC 9755).", "r²SCAN relaxation of the perfect supercell, and band edges in the primitive cell, in our DFT code (144 atoms): 10 s on 32 vCPUs (AMD EPYC)."]}